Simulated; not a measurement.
{"formula": "BaNb3O7N", "space_group": "Cm", "property": "band gap", "method": {"name": "HSE06, without phonons or spin–orbit coupling, but for the values that name the coupling", "program": "dft", "known_error": "In our tests on 25 oxides of early transition metals to which it gave 2 to 4 eV, HSE06 missed the measured gap, mostly an edge of absorption, by 0.4 eV on average, and was usually too wide."}, "notes": ["HSE06's band edges were sought on its k-mesh, at points where the ground state's bands lie at or near their edges, and where its own levels pointed to a narrower gap. So a place that symmetry doesn't fix is usually taken from those bands, and is only rough.", "Coordinates of k are in the reciprocal axes of the conventional cell."], "caution": "The crystal's structure or ground state is in some doubt; see the notes after the results.", "structure": {"cell": {"a": 20.93, "b": 3.834, "c": 8.969, "beta": 89.1}, "sites": [["Ba", "2a", 0, 0, 0], ["Ba", "2a", 0.0264, 0, 0.5388], ["Nb", "2a", 0.2463, 0, 1.0236], ["Nb", "2a", 0.3779, 0, 0.3207], ["Nb", "2a", 0.3712, 0, 0.7051], ["Nb", "2a", 0.6373, 0, 0.8298], ["Nb", "2a", 0.6406, 0, 0.2257], ["Nb", "2a", 0.7634, 0, 0.5245], ["O", "2a", 0.1626, 0, 0.1896], ["O", "2a", 0.1595, 0, 0.8846], ["O", "2a", 0.2971, 0, 0.5164], ["O", "2a", 0.308, 0, 0.1709], ["O", "2a", 0.2976, 0, 0.8586], ["O", "2a", 0.4253, 0, 0.5221], ["O", "2a", 0.4321, 0, 0.8414], ["O", "2a", 0.4461, 0, 0.1984], ["O", "2a", 0.5782, 0, 0.3655], ["O", "2a", 0.5891, 0, 0.0487], ["O", "2a", 0.7181, 0, 0.3483], ["O", "2a", 0.7224, 0, 0.0327], ["O", "2a", 0.8504, 0, 0.677], ["O", "2a", 0.8628, 0, 0.3528], ["N", "2a", 0.5628, 0, 0.7371], ["N", "2a", 0.7026, 0, 0.6639]], "relaxed_in": "r²SCAN", "starting_structure": "a calculated one from the Materials Project"}, "values": {"band_gap_eV": 2.16, "gap_type": "indirect, but nearly direct", "valence_top_at": "near k = (0, 0.2, 0)", "conduction_bottom_at": "Γ", "least_direct_gap_eV": 2.17, "least_direct_gap_at": "Γ", "band_gap_with_spin_orbit_eV": 2.16}, "ground_state": {"method": "r²SCAN", "program": "dft", "energy_above_hull_meV_per_atom": 102, "band_gap_eV": 1.37, "magnetic_order": "none"}, "notes_on_the_results": {"notes": ["Spin–orbit coupling doesn't change the gap in r²SCAN on this structure, and so is taken not to change HSE06's.", "The remaining notes are on the crystal's structure and ground state.", "The crystal's relaxation moved far from the starting structure.", "Another structure of this formula, one from the Materials Project in space group Cm too but with its atoms arranged differently, lies 17 meV per atom below the crystal."]}, "run_times": {"this_property": ["HSE06 single point with band energies (24 atoms, 60 k-points, bands at 3 k-points): 86 s on 32 vCPUs (Intel Xeon).", "r²SCAN+SOC single point with band energies (24 atoms, 36 k-points, with a search for the band edges over many further k-points): 76 s on 16 vCPUs (AMD EPYC).", "Together these used 66 vCPU-minutes.", "Of these, the runs added for a study of the band edges with spin–orbit coupling (methods run: r²SCAN+SOC) used 20 vCPU-minutes.", "A calculation may also rest on runs that weren't added for it."]}}